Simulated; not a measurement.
{"property": "binding energies and charge levels of a defect pair", "host": "wurtzite GaN", "formula": "GaN", "space_group": "P6_3mc", "defect": "Cd on a site of Ga next to P on a site of N", "symbol": "Cd_Ga–P_N", "method": "The defects' values and the gaps are calculated by DFT, and not measured. The main ones are the hybrid HSE06's, with r²SCAN's beside them where those were obtained. The program is the DFT code, a plane-wave PAW code, at 420 eV, with one mean-value k-point in each supercell. In every functional the cell is held at r²SCAN's lattice, and the host's sites and the distances between them are r²SCAN's. At each charge r²SCAN relaxed many starts in the small cell (sites, bonds made or broken, spins and random moves), and the best of those in the main cell. HSE06 then relaxed the best few at the charges that might be stable, with further starts where a carrier might settle on one atom. Charged cells have Kumagai and Oba's correction (Phys. Rev. B 89, 195205), by our own code, with the static permittivity. Band edges are the perfect crystal's in the same functional, a hybrid's from a coarse mesh plus r²SCAN's change to a fine one, and they aren't shifted to the measured gap. As a check of the size, r²SCAN's lowest structures were relaxed again in the large cell. There is no spin–orbit coupling, dispersion term or vibrational energy. Each run's spin is collinear and fixed. Open shells with no net spin were tried only on dangling bonds in a covalent crystal, or where some moments had turned over by themselves. Holes on separate anions were mostly tried only with parallel spins, so their net spin is undecided.", "known_error": "Against 60 measured levels of pairs, most of them in Si and none a deep one in an oxide, this method's HSE06 missed by 0.09 eV on average and by at most 0.42, so close levels or spins may be in the wrong order, and 14 of the 60 came out metastable or at or beyond a band's edge. Against 18 measured binding energies HSE06 missed by 0.21 eV on average and by at most 0.74, nearly always binding too strongly. Other functionals' values weren't checked against measurements. Levels in wide-gap oxides and nitrides are probably less sure, since they move with the share of exact exchange. The large cell moved about 95% of r²SCAN's levels and bindings by 0.09 eV or less, though it tends to move a layered host's further. Searching 61 defects again, with three times the random moves, found a lower state in HSE06 for 5 of them, by 0.2 to 0.5 eV, and at 7 of 183 stable charges.", "definitions": "The two parts are nearest neighbours of their kinds of site, and an interstitial lies beside its partner or on an atom beside it. A binding energy is the separate parts' energy less the pair's, so it's positive where they attract. At a fixed charge the parts share it in the cheapest way that their counted states allow, which may leave a hole (h⁺) or an electron (e⁻) to the crystal. At a given Fermi level each has its own stable charge, and electrons come and go at that level. A neutral defect is the lowest of its neutral state and its charged ones with their carriers given to the crystal, at the band's edge or self-trapped. Each charge has the lowest sites, shape and spin that were found for it, so a level may join states on unlike sites. Levels are thermodynamic. Stable charges, structures and unlabelled values are HSE06's. A level at or just beyond an edge is of a localised state, and may lie inside the real gap, above all where HSE06's is too narrow. Another functional's values are for the same charges, from its own valence band, and may lie outside its own gap. They're left out where no such state was obtained in it, or its lowest isn't counted. A state isn't counted if a carrier has over 30% of its weight spread on the far half of the atoms, so shallow, hydrogen-like levels are missing, and such a donor or acceptor shows as charged across the gap. Nor is one in which the host breaks down at an extreme charge, by joining its anions with more holes than the parts bring or by further atoms leaving their sites, though most that have a milder charge's shape do count, as do most pairs with v_O at +2. Such states weren't searched in full. A state's energy is its cell's less the perfect cell's, with its electrons exchanged at the valence band's top and no reservoir for its atoms. Its nearest atoms are in Å from its middle. An atom's moment is the spin in its share of the cell, which can be a neighbour's dangling bond's. A small v is a vacancy.", "notes_with_values_in_HSE06_unless_they_name_another_method": ["Some of these results are doubtful; see the notes after them."], "band_gap_eV": {"HSE06": 3.2, "r2SCAN": 2.35}, "binding_energies": {"at_fixed_charge": [{"reaction": "Cd_Ga(+1) + P_N(+1) + 3 h⁺ → Cd_Ga–P_N(+5)", "binding_eV": {"HSE06": 3.05}}, {"reaction": "Cd_Ga(+1) + P_N(+1) + 2 h⁺ → Cd_Ga–P_N(+4)", "binding_eV": {"HSE06": 2.55}}, {"reaction": "Cd_Ga(0) + P_N(0) → Cd_Ga–P_N(0)", "binding_eV": {"HSE06": 0.63, "r2SCAN": 0.46, "r2SCAN_in_the_large_cell": 0.48}}, {"reaction": "Cd_Ga(-1) + P_N(0) → Cd_Ga–P_N(-1)", "binding_eV": {"HSE06": -0.18, "r2SCAN": -0.19, "r2SCAN_in_the_large_cell": -0.18}}], "by_fermi_level_in_HSE06": [{"fermi_level": "the valence band's top", "reaction": "Cd_Ga(0) + P_N(+1) → Cd_Ga–P_N(+5) + 4 e⁻", "binding_eV": {"HSE06": 3.06}}, {"fermi_level": "mid-gap", "reaction": "Cd_Ga(-1) + P_N(0) → Cd_Ga–P_N(-1)", "binding_eV": {"HSE06": -0.18}}, {"fermi_level": "the conduction band's bottom", "reaction": "Cd_Ga(-1) + P_N(0) → Cd_Ga–P_N(-1)", "binding_eV": {"HSE06": -0.18}}], "between_neutral_defects_in_HSE06": {"binding_eV": {"HSE06": 0.63}, "with_their_carriers_in_the_crystal": []}, "further_apart_in_r2SCAN": {"charge": -1, "about": "Some pairings beyond nearest neighbours, on the nearest pair's kinds of site, each relaxed once at its spin, with no search. A negative energy means that it's bound more strongly.", "pairings": [{"sites_apart_Å": 3.23, "energy_above_the_nearest_pair_eV": {"r2SCAN": -0.54}}, {"sites_apart_Å": 3.73, "energy_above_the_nearest_pair_eV": {"r2SCAN": -0.33}}, {"sites_apart_Å": 3.74, "energy_above_the_nearest_pair_eV": {"r2SCAN": -0.27}}, {"sites_apart_Å": 4.54, "energy_above_the_nearest_pair_eV": {"r2SCAN": -0.13}}]}}, "stable_charges_in_HSE06": [5, 4, 0, -1], "charge_transition_levels": [{"transition": "(+5/+4)", "above_valence_band_eV": {"HSE06": 0.51, "r2SCAN": -0.05, "r2SCAN_in_the_large_cell": -0.02}, "below_conduction_band_in_HSE06_eV": 2.69}, {"transition": "(+4/0)", "above_valence_band_eV": {"HSE06": 0.52, "r2SCAN": -0.08, "r2SCAN_in_the_large_cell": -0.07}, "below_conduction_band_in_HSE06_eV": 2.68}, {"transition": "(0/-1)", "above_valence_band_eV": {"HSE06": 1.28, "r2SCAN": 0.89, "r2SCAN_in_the_large_cell": 0.89}, "below_conduction_band_in_HSE06_eV": 1.91}], "levels_of_metastable_charges_between": [{"transition": "(+4/+3)", "above_valence_band_eV": {"HSE06": 0.76}, "below_conduction_band_in_HSE06_eV": 2.43}, {"transition": "(+3/+2)", "above_valence_band_eV": {"HSE06": 0.92}, "below_conduction_band_in_HSE06_eV": 2.28}, {"transition": "(+2/+1)", "above_valence_band_eV": {"HSE06": 0.03}, "below_conduction_band_in_HSE06_eV": 3.16}, {"transition": "(+1/0)", "above_valence_band_eV": {"HSE06": 0.37, "r2SCAN": 0.0}, "below_conduction_band_in_HSE06_eV": 2.83}], "parts_alone": {"Cd_Ga": {"stable_charges_in_HSE06": [0, -1], "charge_transition_levels": [{"transition": "(0/-1)", "above_valence_band_eV": {"HSE06": 0.47, "r2SCAN": 0.24, "r2SCAN_in_the_large_cell": 0.23}, "below_conduction_band_in_HSE06_eV": 2.73}]}, "P_N": {"stable_charges_in_HSE06": [1, 0], "charge_transition_levels": [{"transition": "(+1/0)", "above_valence_band_eV": {"HSE06": 0.16, "r2SCAN": -0.08, "r2SCAN_in_the_large_cell": -0.07}, "below_conduction_band_in_HSE06_eV": 3.04}]}}, "states": [{"method": "HSE06", "charge": 5, "stable_for_fermi_levels_eV": [0.0, 0.51], "net_spin_μB": 0, "structure": "One P lies between the sites, with 3 N at 1.65 to 1.69 Å, 1 Cd at 2.30 Å and 2 Ga at 2.59 Å. One Cd lies between the sites, with 3 N at 2.14 to 2.54 Å, 1 P at 2.30 Å and 3 Ga at 2.46 to 2.62 Å. A 4-fold site of Ga is empty, 1.08 Å from the P and 1.50 Å from the Cd. A 4-fold site of N is empty, 2.14 Å from the P and 1.25 Å from the Cd. The two empty sites are 1.95 Å apart. Those two atoms are 2.30 Å apart. Of the host's other atoms, these have drawn apart: Ga–N from 1.95 to 2.90 Å.", "energy_eV": {"HSE06": -4843.33}, "of_which_Kumagai_Oba_correction_eV": 4.518, "nearest_atoms": ["P -0.87 0.51 -0.76", "Cd 0.56 -0.35 0.82", "N -0.76 2.13 -0.46", "N -2.22 -0.40 -0.47", "N -0.67 0.39 -2.43", "N -0.56 0.34 2.50", "Ga 1.00 -0.56 -2.73", "Ga 2.97 0.59 0.40", "Ga 0.99 -2.88 0.39", "Ga 0.99 -0.55 3.23", "N 0.96 -2.34 2.24", "N 2.52 0.36 2.26", "Ga -0.66 2.44 -2.47", "Ga -2.43 -0.64 -2.48"]}, {"method": "HSE06", "charge": 4, "stable_for_fermi_levels_eV": [0.51, 0.52], "net_spin_μB": 1, "structure": "One P lies between the sites, with 3 N at 1.66 to 1.70 Å, 1 Cd at 2.29 Å and 2 Ga at 2.58 Å. One Cd lies between the sites, with 3 N at 2.17 to 2.65 Å, 1 P at 2.29 Å and 3 Ga at 2.51 Å. A 4-fold site of Ga is empty, 1.12 Å from the P and 1.43 Å from the Cd. A 4-fold site of N is empty, 2.26 Å from the P and 1.15 Å from the Cd. The two empty sites are 1.95 Å apart. Those two atoms are 2.29 Å apart. Of the host's other atoms, these have drawn apart: Ga–N from 1.95 to 2.85 Å. Its largest moments, in μB, are 0.19 on P and 0.15 on Cd.", "energy_eV": {"HSE06": -4842.823}, "of_which_Kumagai_Oba_correction_eV": 3.02, "nearest_atoms": ["P -0.95 0.54 -0.73", "Cd 0.58 -0.34 0.73", "N -2.28 -0.41 -0.46", "N -0.79 2.18 -0.46", "N -0.67 0.39 -2.40", "Ga 1.05 -0.60 -2.43", "N -0.52 0.30 2.48", "Ga 2.93 0.47 0.40", "Ga 1.06 -2.78 0.39", "Ga 1.04 -0.60 3.18", "Ga -0.63 2.42 -2.46", "Ga -2.41 -0.66 -2.47", "N 1.00 -2.41 2.31", "N 2.59 0.35 2.32"]}, {"method": "HSE06", "charge": 3, "stable_for_fermi_levels_eV": null, "net_spin_μB": 0, "structure": "One P lies between the sites, with 3 N at 1.69 to 1.74 Å, 1 Cd at 2.25 Å and 2 Ga at 2.58 Å. One Cd lies between the sites, with 3 N at 2.22 to 2.76 Å, 1 P at 2.25 Å and 3 Ga at 2.45 to 2.58 Å. A 4-fold site of Ga is empty, 1.12 Å from the P and 1.40 Å from the Cd. A 4-fold site of N is empty, 2.32 Å from the P and 1.04 Å from the Cd. The two empty sites are 1.95 Å apart. Those two atoms are 2.25 Å apart. Of the host's other atoms, these have drawn apart: Ga–N from 1.95 to 2.79 Å.", "energy_eV": {"HSE06": -4842.06}, "of_which_Kumagai_Oba_correction_eV": 1.796}, {"method": "HSE06", "charge": 2, "stable_for_fermi_levels_eV": null, "net_spin_μB": 1, "structure": "One Cd lies on a 4-fold site of Ga, with 3 N at 2.14 Å and 1 P at 2.75 Å. One P lies 0.81 Å from a 4-fold site of N, with 1 N at 1.75 Å and 3 Ga at 2.26 to 2.31 Å. Those two atoms are 2.75 Å apart. Of the host's other atoms, these have drawn apart: Ga–N from 1.95 to 3.05 Å. Its largest moments, in μB, are 0.41 on P and 0.10 on N.", "energy_eV": {"HSE06": -4841.143}, "of_which_Kumagai_Oba_correction_eV": 0.954}, {"method": "HSE06", "charge": 1, "stable_for_fermi_levels_eV": null, "net_spin_μB": 0, "structure": "One Cd lies on a 4-fold site of Ga, with 3 N at 2.14 to 2.15 Å and 1 P at 2.67 Å. One P lies 0.74 Å from a 4-fold site of N, with 1 N at 1.86 Å, 3 Ga at 2.19 to 2.26 Å and 1 Cd at 2.67 Å. Those two atoms are 2.67 Å apart. Of the host's other atoms, these have drawn apart: Ga–N from 1.95 to 2.87 Å.", "energy_eV": {"HSE06": -4841.109}, "of_which_Kumagai_Oba_correction_eV": 0.326}, {"method": "HSE06", "charge": 0, "stable_for_fermi_levels_eV": [0.52, 1.28], "net_spin_μB": 1, "structure": "One Cd lies 0.38 Å from a 4-fold site of Ga, with 3 N at 2.12 to 2.13 Å and 1 P at 2.42 Å. One P lies on a 4-fold site of N, with 3 Ga at 2.22 to 2.23 Å and 1 Cd at 2.42 Å. Those two atoms are 2.42 Å apart. Its largest moments, in μB, are 0.49 on P and 0.10 on Cd.", "energy_eV": {"HSE06": -4840.739}, "of_which_Kumagai_Oba_correction_eV": 0, "nearest_atoms": ["Cd -0.99 0.57 0.41", "P 0.99 -0.57 -0.41", "N -2.48 -0.66 -0.46", "N -0.66 2.48 -0.46", "N -0.67 0.38 2.50", "Ga 0.88 -2.63 0.40", "Ga 2.72 0.55 0.40", "Ga 0.89 -0.51 -2.64"]}, {"method": "HSE06", "charge": -1, "stable_for_fermi_levels_eV": [1.28, 3.2], "net_spin_μB": 0, "structure": "One Cd lies 0.34 Å from a 4-fold site of Ga, with 3 N at 2.17 Å and 1 P at 2.34 Å. One P lies on a 4-fold site of N, with 3 Ga at 2.19 Å and 1 Cd at 2.34 Å. Those two atoms are 2.34 Å apart.", "energy_eV": {"HSE06": -4839.454}, "of_which_Kumagai_Oba_correction_eV": 0.023, "nearest_atoms": ["Cd 0.00 0.00 -1.17", "P 0.00 0.00 1.17", "N -1.84 -1.06 -1.61", "N 0.01 2.13 -1.60", "N 1.84 -1.06 -1.61", "Ga -1.81 -1.04 1.85", "Ga 0.00 2.08 1.85", "Ga 1.80 -1.04 1.85"]}], "search": {"charges_tried": [-3, -2, -1, 0, 1, 2, 3, 4, 5, 6, 7], "r2SCAN_relaxations_in_the_small_cell": 557, "r2SCAN_relaxations_in_the_main_cell": 59, "HSE06_relaxations": 34}, "host_crystal": {"lattice": "relaxed in r²SCAN", "primitive_cell_Å": ["3.1830 0.0000 0.0000", "-1.5915 2.7566 0.0000", "0.0000 0.0000 5.1833"], "atoms_Å": ["Ga 0.0000 1.8377 0.0001", "Ga 1.5915 0.9189 2.5917", "N 0.0000 1.8377 1.9530", "N 1.5915 0.9189 4.5447"], "static_permittivity_in_r2SCAN_xx_yy_zz": [9.6, 9.6, 10.6], "supercells": {"small": {"atoms": 72, "nearest_image_Å": 9.9}, "main": {"atoms": 156, "nearest_image_Å": 12.6, "matrix": [[3, -1, 1], [-2, -3, 2], [1, -2, -2]], "k_point": [0.23, 0.27, 0.25]}, "large": {"atoms": 312, "nearest_image_Å": 16.4}}}, "notes_on_the_results": {"notes_with_values_in_HSE06_unless_they_name_another_method": ["Cd_Ga–P_N(+5) is metastable: in r²SCAN the same atoms are 2.02 eV lower as another defect, which isn't counted and wasn't itself searched. There: One Ga lies between the sites, with 4 N at 1.89 to 2.04 Å, 1 Cd at 2.49 Å and 3 Ga at 2.59 to 2.60 Å. One P lies on a 4-fold site of Ga, with 3 N at 1.67 Å and 1 Cd at 2.54 Å. One Cd lies 0.59 Å from a 4-fold site of N, with 3 Ga at 2.49 to 2.62 Å, 1 P at 2.54 Å and 5 N at 2.66 to 3.08 Å. A 4-fold site of Ga is empty, 1.07 Å from the Ga, 3.33 Å from the P and 1.42 Å from the Cd.", "Cd_Ga–P_N(+5) has a charge correction of 4.5 eV, so its energy is less sure.", "Cd_Ga–P_N(+5) fits a point charge poorly, so its correction may be off by 0.3 eV, by a rough estimate.", "Cd_Ga–P_N(+4) is metastable: in r²SCAN the same atoms are 2.11 eV lower as another defect, which isn't counted and wasn't itself searched. There: One Ga lies between the sites, with 4 N at 1.90 to 2.08 Å, 1 Cd at 2.48 Å and 3 Ga at 2.60 to 2.63 Å. One P lies on a 4-fold site of Ga, with 3 N at 1.69 Å and 1 Cd at 2.44 Å. One Cd lies 0.50 Å from a 4-fold site of N, with 1 P at 2.44 Å, 3 Ga at 2.48 to 2.53 Å and 4 N at 2.85 to 3.20 Å. A 4-fold site of Ga is empty, 1.03 Å from the Ga, 3.37 Å from the P and 1.46 Å from the Cd. Its largest moments, in μB, are 0.21 on Cd and 0.20 on P.", "Cd_Ga–P_N(+4) has a charge correction of 3.0 eV, so its energy is less sure.", "Cd_Ga–P_N(+4) fits a point charge poorly, so its correction may be off by 0.2 eV, by a rough estimate.", "In r²SCAN, at some Fermi levels, the atoms of Cd_Ga–P_N are lower as another defect of charge +3, which isn't counted. There: One Cd lies on a 4-fold site of N, with 1 P at 2.28 Å and 3 Ga at 2.44 Å. One P lies 0.37 Å from a 4-fold site of Ga, with 3 N at 1.71 Å and 1 Cd at 2.28 Å. Those two atoms are 2.28 Å apart."]}, "run_times": ["search of many r²SCAN relaxations, four at a time, in the small cell, 14 runs (72 atoms): 583 to 1,387 s each on 16 vCPUs (AMD EPYC).", "r²SCAN relaxation, in the main cell, 65 runs: 49 to 273 s each on 8 vCPUs (AMD EPYC, Intel Xeon).", "HSE06 band edges, in the primitive cell (4 atoms): 11 s on 32 vCPUs (AMD EPYC).", "r²SCAN band edges, in the primitive cell, 2 runs (4 atoms): 6 to 9 s each on 32 vCPUs (AMD EPYC).", "HSE06 relaxation, in the main cell, 35 runs: 6 to 30 s each on one H100.", "r²SCAN relaxation, in the large cell: 58 s on 32 vCPUs (AMD EPYC).", "r²SCAN relaxation, in the large cell, 4 runs: 6 to 11 s each on one H100."]}